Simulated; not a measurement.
{"formula": "C6H14N4O2", "space_group": "C2/c", "property": "effective masses", "method": {"name": "r²SCAN+rVV10 without spin–orbit coupling or phonons, as the bare bands' conductivity masses, averaged over each edge's carriers at 300 K", "program": "The DFT code and BoltzTraP2 26.3.1", "known_error": "We have no test on crystals of molecules or on bands as narrow as its electrons', whose masses depend strongly on the functional, and whose real carriers often hop as small polarons."}, "notes": ["A carrier's mass is the harmonic mean over directions.", "The distance to the next band is the least at one k-point, among the states within 0.1 eV of the edge.", "Coordinates of k are in the reciprocal axes of the conventional cell.", "The remaining notes are on the crystal's structure and ground state.", "In a crystal of molecules, the gap in r²SCAN+rVV10 was typically 35 to 45% narrower than by G₀W₀ in our tests."], "caution": "The crystal's structure or ground state is in some doubt; see the notes after the results.", "values": {"electron_mass_mₑ": 5.1, "electron_masses_by_direction_mₑ": {"along b": 3.4, "at 14° from [10−1]": 5.5, "at 3° from [101]": 9.3}, "electron_density_of_states_mass_mₑ": 8.2, "effective_density_of_conduction_states_at_300_K_per_cm3": 5.9e+20, "conduction_bottom_at": "near k = (0, 0.43, 0)", "distance_to_the_next_conduction_band_eV": 0.01, "hole_mass_mₑ": 2.9, "hole_masses_by_direction_mₑ": {"at 16° from the normal to the bc plane": 1.9, "along b": 3.0, "at 16° from c": 5.3}, "hole_density_of_states_mass_mₑ": 2.8, "effective_density_of_valence_states_at_300_K_per_cm3": 1.2e+20, "valence_top_at": "zone-boundary point k = (1, 0, 0)", "distance_to_the_next_valence_band_eV": 0.07}, "structure": {"cell": {"a": 12.161, "b": 7.361, "c": 9.122, "beta": 103.33}, "sites": [["C", "8f", 0.0206, 0.0781, 0.0538], ["C", "8f", 0.0796, 0.2227, 0.9814], ["C", "8f", 0.1624, 0.476, 0.5446], ["H", "8f", 0.022, 0.2752, 0.88], ["H", "8f", 0.0511, 0.1398, 0.4106], ["H", "8f", 0.0791, 0.0262, 0.1552], ["H", "8f", 0.1086, 0.361, 0.1937], ["H", "8f", 0.1522, 0.1627, 0.9467], ["H", "8f", 0.1938, 0.3779, 0.7594], ["H", "8f", 0.2384, 0.2379, 0.6259], ["O", "8f", 0.1732, 0.455, 0.4118], ["N", "8f", 0.1166, 0.3709, 0.086], ["N", "8f", 0.1956, 0.3483, 0.6513]], "relaxed_in": "r²SCAN+rVV10", "starting_structure": "a measured one from the Crystallography Open Database"}, "ground_state": {"method": "r²SCAN+rVV10", "program": "dft", "energy_above_hull_meV_per_atom": 60, "magnetic_order": "none"}, "notes_on_the_results": {"notes": ["The remaining notes are on the crystal's structure and ground state.", "Its volume ends 7% smaller and its cell's a ends 7% shorter than in the measured structure from which it began. The calculation leaves out thermal and zero-point expansion."]}, "run_times": {"this_property": ["r²SCAN+rVV10 single point with band energies, 6 runs (52 atoms, 24 k-points): from 5 s (bands at 1 k-point) to 31 s (bands at 320 k-points) on 16 vCPUs (AMD EPYC), summing to 1.9 min.", "BoltzTraP2, band interpolation and Boltzmann transport (52 atoms, 7 bands, 553 irreducible k-points): 5 s on 4 vCPUs (Intel Xeon).", "Together these used 31 vCPU-minutes."]}}